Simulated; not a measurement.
{"formula": "P2S7", "space_group": "P-1", "property": "infrared spectrum", "method": {"name": "r²SCAN+rVV10, from the harmonic vibrations at Γ and the Born charges, with the response to a field in r²SCAN", "program": "dft", "known_error": "In our tests of r²SCAN on 200 measured infrared and Raman lines of 41 crystals, half of the frequencies were within 1.6% and nine in ten within 7%, soft ones worst, but no intensity was compared with a measurement."}, "notes": ["By symmetry, the optical modes are 27Ag, seen in Raman spectra alone; and 24Au, seen in infrared spectra alone.", "Only a few kinds of bond are examined in naming a mode's motion, so it may also stretch others.", "The lines are at their harmonic, transverse frequencies. Stability away from Γ wasn't calculated. Intensities are areas, averaged over directions and for a mole of the formula as it's written. A relative one has the largest as 100, and is null where symmetry forbids the line. Only the main shares of the kinetic energy are given.", "The remaining notes are on the crystal's structure and ground state.", "The gap in r²SCAN+rVV10 is typically 20 to 30% too narrow, by our tests."], "values": {"infrared_active_lines": 24, "strongest_line_cm-1": 682, "its_intensity_km_per_mol": 743, "total_intensity_km_per_mol": 2418, "highest_polar_longitudinal_frequency_cm-1": 707, "lines": [{"frequency_cm-1": 43, "symmetry": "Au", "relative_intensity": 0, "raman_active": false, "kinetic_energy": "S 78%, P 22%"}, {"frequency_cm-1": 49, "symmetry": "Au", "relative_intensity": 0, "raman_active": false, "kinetic_energy": "S 74%, P 26%"}, {"frequency_cm-1": 56, "symmetry": "Ag", "relative_intensity": null, "raman_active": true, "kinetic_energy": "S 94%"}, {"frequency_cm-1": 68, "symmetry": "Ag", "relative_intensity": null, "raman_active": true, "kinetic_energy": "S 94%"}, {"frequency_cm-1": 83, "symmetry": "Ag", "relative_intensity": null, "raman_active": true, "kinetic_energy": "S 95%"}, {"frequency_cm-1": 85, "symmetry": "Au", "relative_intensity": 0, "raman_active": false, "kinetic_energy": "S 96%"}, {"frequency_cm-1": 94, "symmetry": "Ag", "relative_intensity": null, "raman_active": true, "kinetic_energy": "S 89%"}, {"frequency_cm-1": 95, "symmetry": "Au", "relative_intensity": 0, "raman_active": false, "kinetic_energy": "S 78%, P 22%"}, {"frequency_cm-1": 106, "symmetry": "Ag", "relative_intensity": null, "raman_active": true, "kinetic_energy": "S 91%"}, {"frequency_cm-1": 121, "symmetry": "Ag", "relative_intensity": null, "raman_active": true, "kinetic_energy": "S 95%"}, {"frequency_cm-1": 122, "symmetry": "Au", "relative_intensity": 0, "raman_active": false, "kinetic_energy": "S 93%"}, {"frequency_cm-1": 126, "symmetry": "Ag", "relative_intensity": null, "raman_active": true, "kinetic_energy": "S 97%"}, {"frequency_cm-1": 133, "symmetry": "Au", "relative_intensity": 2, "raman_active": false, "kinetic_energy": "S 96%"}, {"frequency_cm-1": 142, "symmetry": "Au", "relative_intensity": 3, "raman_active": false, "kinetic_energy": "S 92%"}, {"frequency_cm-1": 160, "symmetry": "Ag", "relative_intensity": null, "raman_active": true, "kinetic_energy": "S 96%"}, {"frequency_cm-1": 161, "symmetry": "Au", "relative_intensity": 0, "raman_active": false, "kinetic_energy": "S 92%"}, {"frequency_cm-1": 168, "symmetry": "Ag", "relative_intensity": null, "raman_active": true, "kinetic_energy": "S 95%"}, {"frequency_cm-1": 172, "symmetry": "Au", "relative_intensity": 1, "raman_active": false, "kinetic_energy": "S 86%"}, {"frequency_cm-1": 175, "symmetry": "Ag", "relative_intensity": null, "raman_active": true, "kinetic_energy": "S 97%"}, {"frequency_cm-1": 176, "symmetry": "Au", "relative_intensity": 5, "raman_active": false, "kinetic_energy": "S 87%"}, {"frequency_cm-1": 199, "symmetry": "Ag", "relative_intensity": null, "raman_active": true, "kinetic_energy": "S 77%, P 23%"}, {"frequency_cm-1": 207, "symmetry": "Au", "relative_intensity": 2, "raman_active": false, "kinetic_energy": "S 98%"}, {"frequency_cm-1": 226, "symmetry": "Ag", "relative_intensity": null, "raman_active": true, "kinetic_energy": "S 69%, P 31%"}, {"frequency_cm-1": 227, "symmetry": "Ag", "relative_intensity": null, "raman_active": true, "kinetic_energy": "S 66%, P 34%"}, {"frequency_cm-1": 236, "symmetry": "Au", "relative_intensity": 0, "raman_active": false, "kinetic_energy": "S 91%"}, {"frequency_cm-1": 246, "symmetry": "Ag", "relative_intensity": null, "raman_active": true, "kinetic_energy": "S 73%, P 27%"}, {"frequency_cm-1": 252, "symmetry": "Ag", "relative_intensity": null, "raman_active": true, "kinetic_energy": "S 72%, P 28%"}, {"frequency_cm-1": 265, "symmetry": "Au", "relative_intensity": 6, "raman_active": false, "kinetic_energy": "S 80%, P 20%"}, {"frequency_cm-1": 268, "symmetry": "Ag", "relative_intensity": null, "raman_active": true, "kinetic_energy": "S 73%, P 27%"}, {"frequency_cm-1": 272, "symmetry": "Au", "relative_intensity": 0, "raman_active": false, "kinetic_energy": "S 90%"}, {"frequency_cm-1": 274, "symmetry": "Ag", "relative_intensity": null, "raman_active": true, "kinetic_energy": "S 82%, P 18%"}, {"frequency_cm-1": 360, "symmetry": "Au", "relative_intensity": 8, "raman_active": false, "kinetic_energy": "S 94%", "motion": "stretches P–S"}, {"frequency_cm-1": 365, "symmetry": "Au", "relative_intensity": 5, "raman_active": false, "kinetic_energy": "S 95%", "motion": "stretches P–S"}, {"frequency_cm-1": 366, "symmetry": "Ag", "relative_intensity": null, "raman_active": true, "kinetic_energy": "S 51%, P 49%", "motion": "stretches P–S"}, {"frequency_cm-1": 375, "symmetry": "Ag", "relative_intensity": null, "raman_active": true, "kinetic_energy": "S 50%, P 50%", "motion": "stretches P–S"}, {"frequency_cm-1": 400, "symmetry": "Ag", "relative_intensity": null, "raman_active": true, "kinetic_energy": "S 92%"}, {"frequency_cm-1": 404, "symmetry": "Au", "relative_intensity": 37, "raman_active": false, "kinetic_energy": "S 82%, P 18%", "motion": "stretches S–S"}, {"frequency_cm-1": 407, "symmetry": "Ag", "relative_intensity": null, "raman_active": true, "kinetic_energy": "S 96%", "motion": "stretches P–S"}, {"frequency_cm-1": 427, "symmetry": "Ag", "relative_intensity": null, "raman_active": true, "kinetic_energy": "S 96%", "motion": "stretches S–S"}, {"frequency_cm-1": 465, "symmetry": "Au", "relative_intensity": 0, "raman_active": false, "kinetic_energy": "S 81%, P 19%", "motion": "stretches S–S and P–S"}, {"frequency_cm-1": 469, "symmetry": "Ag", "relative_intensity": null, "raman_active": true, "kinetic_energy": "S 92%", "motion": "stretches S–S"}, {"frequency_cm-1": 487, "symmetry": "Au", "relative_intensity": 57, "raman_active": false, "kinetic_energy": "S 58%, P 42%", "motion": "stretches P–S"}, {"frequency_cm-1": 501, "symmetry": "Au", "relative_intensity": 11, "raman_active": false, "kinetic_energy": "S 56%, P 44%", "motion": "stretches P–S"}, {"frequency_cm-1": 520, "symmetry": "Ag", "relative_intensity": null, "raman_active": true, "kinetic_energy": "P 55%, S 45%", "motion": "stretches P–S"}, {"frequency_cm-1": 523, "symmetry": "Ag", "relative_intensity": null, "raman_active": true, "kinetic_energy": "P 54%, S 46%", "motion": "stretches P–S"}, {"frequency_cm-1": 532, "symmetry": "Au", "relative_intensity": 6, "raman_active": false, "kinetic_energy": "P 60%, S 40%", "motion": "stretches P–S"}, {"frequency_cm-1": 542, "symmetry": "Au", "relative_intensity": 5, "raman_active": false, "kinetic_energy": "P 61%, S 39%", "motion": "stretches P–S"}, {"frequency_cm-1": 669, "symmetry": "Au", "relative_intensity": 74, "raman_active": false, "kinetic_energy": "P 56%, S 44%", "motion": "stretches P–S"}, {"frequency_cm-1": 682, "symmetry": "Au", "relative_intensity": 100, "raman_active": false, "kinetic_energy": "P 56%, S 44%", "motion": "stretches P–S"}, {"frequency_cm-1": 692, "symmetry": "Ag", "relative_intensity": null, "raman_active": true, "kinetic_energy": "P 62%, S 38%", "motion": "stretches P–S"}, {"frequency_cm-1": 708, "symmetry": "Ag", "relative_intensity": null, "raman_active": true, "kinetic_energy": "P 62%, S 38%", "motion": "stretches P–S"}]}, "structure": {"cell": {"a": 6.018, "b": 6.497, "c": 11.102, "alpha": 82.86, "beta": 89.82, "gamma": 85.2}, "sites": [["P", "2i", 0.0546, 0.1703, 0.0644], ["P", "2i", 0.3698, 0.198, 0.5056], ["S", "2i", 0.1567, 0.8474, 0.087], ["S", "2i", 0.1489, 0.7716, 0.7863], ["S", "2i", 0.2426, 0.2507, 0.6774], ["S", "2i", 0.2836, 0.3618, 0.0487], ["S", "2i", 0.2728, 0.4318, 0.3891], ["S", "2i", 0.2834, 0.9, 0.472], ["S", "2i", 0.3747, 0.9915, 0.7872]], "relaxed_in": "r²SCAN+rVV10", "starting_structure": "a calculated one from the Materials Project"}, "ground_state": {"method": "r²SCAN+rVV10", "program": "dft", "energy_above_hull_meV_per_atom": 0, "magnetic_order": "none"}, "notes_on_the_results": {"notes": ["The Born charges, as means over directions and each element's atoms, are 2.55 for P and −0.73 for S. A line's dipole needn't follow from the mean Born charges, since their principal values run from 0.91 to 4.08 for P and from −2.65 to 0.97 for S."]}, "run_times": {"this_property": ["r²SCAN+rVV10 finite-difference Γ-point phonons with their ground state (18 atoms, 40 k-points): 3.4 min on 16 vCPUs (AMD EPYC).", "r²SCAN DFPT permittivity and Born charges with their ground state (18 atoms, 40 k-points, further k-points of its own for the field's response): 15 s on 16 vCPUs (AMD EPYC).", "Together these used 59 vCPU-minutes."]}}